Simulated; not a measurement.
{"formula": "Zr5Ga2Si2", "space_group": "Cmce", "property": "relaxed structure and formation energy", "method": {"name": "r²SCAN", "program": "dft", "known_error": "On alloys and other crystals with few anions or none in our tests, it missed measured formation enthalpies by 0.05 eV per atom and volumes by 1.5% on average. Its competing phases and elements may have used any of our builds. Put on one zero, their energies agreed within 0.13 meV per atom in nine of ten, but about one magnetic run in fifty ended in another state."}, "notes": ["A learned potential took the relaxation's first steps, and DFT finished it. No distortion of lower symmetry was looked for, except any that an order of spins or orbitals brings, so the crystal may be unstable against one.", "The hull is built from a list of measured and predicted phases of these elements, in the same method. Most of those were relaxed by a learned potential and then loosely by DFT, which in a few left the potential's cell as it was.", "In our tests the cohesive energies of 22 transition metals missed by 0.4 eV per atom on average, and a compound carries its elements' errors in proportion.", "The states at the Fermi level are averaged over about 0.1 eV.", "A label such as Zr1 counts that element's sites, in the structure's order.", "The formation energy is relative to ω-Zr (lower in r²SCAN than its usual form), α-Ga and diamond Si.", "Our list of phases has no other structure of this formula, so none was compared."], "caution": "Some of these results are doubtful; see the notes after them.", "structure": {"cell": {"a": 13.728, "b": 7.127, "c": 7.119}, "sites": [["Zr", "4a", 0, 0, 0], ["Zr", "16g", 0.132, 0.1784, 0.3247], ["Ga", "8d", 0.211, 0, 0], ["Si", "8f", 0, 0.1216, 0.6226]], "relaxed_in": "r²SCAN", "before_relaxation": {"source": "a calculated one from the Alexandria database", "space_group": "Cmce", "cell": {"a": 13.776, "b": 7.149, "c": 7.138}, "sites": [["Zr", "4a", 0, 0, 0], ["Zr", "16g", 0.1316, 0.1789, 0.3243], ["Ga", "8d", 0.2114, 0, 0], ["Si", "8f", 0, 0.1213, 0.6228]]}}, "values": {"formation_energy_eV_per_atom": -0.761, "energy_above_hull_meV_per_atom": 77, "cohesive_energy_eV_per_atom": 5.59, "band_gap_eV": 0.0, "states_at_fermi_level_per_eV_per_atom": 0.62, "unenhanced_sommerfeld_coefficient_mJ_per_K2_per_mol_of_atoms": 1.45, "density_g_per_cm3": 6.22, "volume_Å3_per_atom": 19.35, "magnetic_order": "none", "dimensions_of_bonding": 3, "is_polar": false, "nearest_neighbours_Å": {"Si–Si": 2.46, "Zr–Si": 2.72, "Zr–Ga": 2.8}, "neighbours": {"Zr1": "4 Si (2 at 2.82 and 2 at 2.83 Å), 2 Ga at 2.90 Å and 8 Zr (4 at 3.18 and 4 at 3.20 Å)", "Zr2": "3 Si (1 at 2.72, 1 at 2.82 and 1 at 2.83 Å), 3 Ga (1 at 2.80, 1 at 2.83 and 1 at 2.85 Å) and 9 Zr at 3.18 to 3.72 Å", "Ga": "7 Zr at 2.80 to 2.90 Å", "Si": "1 Si at 2.46 Å and 8 Zr (2 at 2.72, 3 at 2.82 and 3 at 2.83 Å)"}, "shortest_distances_of_other_pairs_Å": {"Ga–Ga": 3.72}, "lowest_mixture_of_other_formulas": [{"formula": "Zr3Si2", "space_group": "P4/mbm", "share_of_atoms": 0.556, "formation_energy_eV_per_atom": -0.928, "structure_is_from": "the Materials Project"}, {"formula": "ZrGa", "space_group": "I4_1/amd", "share_of_atoms": 0.444, "formation_energy_eV_per_atom": -0.724, "structure_is_from": "the Materials Project"}], "energy_above_that_mixture_meV_per_atom": 77}, "notes_on_the_results": {"notes": ["In a separate calculation of its elastic constants at 0 K, a strain lowered the structure's energy, so it came out mechanically unstable. These values are for it undistorted.", "No lower state came from starting with parallel or opposed spins."]}, "run_times": {"relaxation_and_ground_state": ["The learned potential PET-MAD, first guess at the structure, which DFT may not use (18 atoms): 18 s on 4 vCPUs (Intel Xeon).", "r²SCAN single point, 2 runs (18 atoms): 23 s (96 k-points, light settings) and 37 s (36 k-points, spin-polarised) on 4 vCPUs (Intel Xeon).", "r²SCAN single point, 10 runs: from 13 s to 28 s (both of those: 18 atoms, 96 k-points, spin-polarised, light settings) on 16 vCPUs (Intel Xeon), summing to 3.1 min.", "r²SCAN relaxation (18 atoms, 128 k-points, 5 steps): 14 s on 16 vCPUs (Intel Xeon).", "r²SCAN single point with band energies (18 atoms, 128 k-points, bands at 127 k-points): 17 s on 16 vCPUs (Intel Xeon).", "Together these used 63 vCPU-minutes."]}}